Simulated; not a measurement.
{"formula": "CoNi2Al3", "space_group": "P4/mmm", "property": "relaxed structure and formation energy", "method": {"name": "r²SCAN", "program": "dft", "known_error": "On magnetic metals in our tests, it missed measured formation enthalpies by 0.08 eV per atom and volumes by 2% on average. Its competing phases and elements may have used any of our builds. Put on one zero, their energies agreed within 0.13 meV per atom in nine of ten, but about one magnetic run in fifty ended in another state."}, "notes": ["A learned potential took the relaxation's first steps, and DFT finished it. No distortion of lower symmetry was looked for, except any that an order of spins or orbitals brings, so the crystal may be unstable against one.", "The hull is built from a list of measured and predicted phases of these elements, in the same method. Most of those were relaxed by a learned potential and then loosely by DFT, which in a few left the potential's cell as it was.", "In our tests the cohesive energies of 22 transition metals missed by 0.4 eV per atom on average, and a compound carries its elements' errors in proportion.", "The states at the Fermi level are averaged over about 0.1 eV.", "A label such as Al1 counts that element's sites, in the structure's order.", "The formation energy is relative to ferromagnetic fcc Co (lower in r²SCAN than its usual form), ferromagnetic fcc Ni and fcc Al.", "Our list of phases has no other structure of this formula, so none was compared.", "r²SCAN puts the magnetic metals Cr, Fe and Co too low in energy beside many of their compounds, so one that has been made can seem unstable, most of all where that element is among its competing phases. In our tests, the formation energies of CoSb, Co₂P, Zr₂Co, HfCo₂, FeGe, FeSi and Cr₃Si lay about 0.1 to 0.2 eV per atom above measured ones, but those of Pt's alloys with Cr or Fe (CrPt₃, FePt, FePt₃ and Fe₃Pt) lay about as far below.", "r²SCAN can give a metal moments that are too large, or that the real one lacks, and can choose the wrong order."], "values": {"formation_energy_eV_per_atom": -0.627, "energy_above_hull_meV_per_atom": 7, "cohesive_energy_eV_per_atom": 4.76, "band_gap_eV": 0.0, "states_at_fermi_level_per_eV_per_atom": 0.34, "unenhanced_sommerfeld_coefficient_mJ_per_K2_per_mol_of_atoms": 0.81, "density_g_per_cm3": 6.11, "volume_Å3_per_atom": 11.66, "magnetic_order": "ferromagnetic", "kind_of_order_is_decided_in_this_method": true, "net_moment_μB_per_formula_unit": 0.92, "dimensions_of_bonding": 3, "is_polar": false, "nearest_neighbours_Å": {"Co–Al": 2.46, "Ni–Al": 2.47}, "neighbours": {"Co": "8 Al at 2.46 Å, 2 Ni at 2.82 Å and 4 Co at 2.88 Å", "Ni": "8 Al (4 at 2.47 and 4 at 2.50 Å), 5 Ni (1 at 2.79 and 4 at 2.88 Å) and 1 Co at 2.82 Å", "Al1": "8 Ni at 2.47 Å and 6 Al (2 at 2.84 and 4 at 2.88 Å)", "Al2": "4 Co at 2.46 Å, 4 Ni at 2.50 Å and 6 Al (1 at 2.75, 1 at 2.84 and 4 at 2.88 Å)"}, "lowest_mixture_of_other_formulas": [{"formula": "CoNiAl2", "space_group": "Fm-3m", "share_of_atoms": 0.667, "formation_energy_eV_per_atom": -0.613, "structure_is_by_analogy": true}, {"formula": "NiAl", "space_group": "Pm-3m", "share_of_atoms": 0.333, "formation_energy_eV_per_atom": -0.676, "structure_is_from": "the Materials Project"}], "energy_above_that_mixture_meV_per_atom": 7}, "structure": {"cell": {"a": 2.881, "c": 8.431}, "sites": [["Co", "1a", 0, 0, 0], ["Ni", "2g", 0, 0, 0.3345], ["Al", "1d", 0.5, 0.5, 0.5], ["Al", "2h", 0.5, 0.5, 0.1632]], "relaxed_in": "r²SCAN", "before_relaxation": {"source": "a calculated one from the Alexandria database", "space_group": "P4/mmm", "cell": {"a": 2.87, "c": 8.702}, "sites": [["Co", "1a", 0, 0, 0], ["Ni", "2g", 0, 0, 0.3324], ["Al", "1d", 0.5, 0.5, 0.5], ["Al", "2h", 0.5, 0.5, 0.1637]]}}, "notes_on_the_results": {"notes": ["The relaxed crystal is itself among the listed phases, one from Alexandria."]}, "run_times": {"relaxation_and_ground_state": ["The learned potential PET-OMat, first guess at the structure, which DFT may not use (6 atoms): 11 s on 4 vCPUs (AMD EPYC).", "r²SCAN single point, 12 runs: from 7 s (6 atoms, 588 k-points, light settings) to 18 s (12 atoms, 300 k-points, spin-polarised, light settings) on 4 vCPUs (AMD EPYC), summing to 2.5 min.", "r²SCAN single point, 5 runs (spin-polarised): from 7 s (12 atoms, 400 k-points, light settings) to 17 s (24 atoms, 192 k-points, light settings) on 16 vCPUs (AMD EPYC), summing to 61 s.", "r²SCAN relaxation (6 atoms, 486 k-points, spin-polarised, 9 steps): 26 s on 4 vCPUs (AMD EPYC).", "r²SCAN relaxation, 4 runs (12 atoms, spin-polarised): from 7 s (270 k-points, 5 steps) to 23 s (576 k-points, 6 steps) on 16 vCPUs (AMD EPYC), summing to 51 s.", "r²SCAN single point with band energies (6 atoms, 1,152 k-points, bands at 288 k-points, spin-polarised): 11 s on 16 vCPUs (AMD EPYC).", "Together these used 45 vCPU-minutes."]}}